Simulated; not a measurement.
{"material": "Cmmm Nb₅B₆(010) on Pm-3m PrHg(110)", "family": "joints between two conductors", "design": {"substrate": "PrHg", "film": "Nb5B6", "fit": 1}, "method": "One abrupt interface between two stoichiometric slabs in vacuum, at 0 K, with the film strained to the substrate. Indices are on the axes of each space group's standard setting. Each crystal was relaxed beforehand in r²SCAN+rVV10 in VASP. The learned potential PET-MAD ranked its faces and endings, and with D3 chose the arrangement, and but for magnetic metals and some other magnets set the film's thinning and inner displacements and each slab's far face, which DFT holds as they are. r²SCAN+rVV10 in our DFT code (PAW, 480 eV, dipole correction) relaxed up to 6 Å on each side of the interface, and the same atoms of each slab alone, for up to three pairs of endings. The values are those of the pair with the highest work of separation less the cost of its two cuts, which is the potential's less what the bare slabs gain in DFT.", "check_against_measurements": {"summary": "The works were compared with published values for 30 pairs. The 6 pairs of solid elements, whose values rest on estimated surface energies, were 0.27 J/m² off (root mean square), but the 24 of a metal on a carbide, nitride or boride, mostly measured as liquid drops and then raised by 28% (the median by which the solid metals' calculated surface energies exceed their liquids' measured surface tensions), were 1.3 J/m² too high on average, and their differences hardly beat predicting none (1.15 against 1.26 J/m²). The work functions of 41 faces, nearly all of elements, were 0.31 eV off, and 0.11 eV too low on average. Works between other compounds, and the distance, are unchecked. About a fifth of the library was added after this comparison: most of its magnets, ordered alloys and semimetals, every crystal of over 24 atoms, and those with Pr, Nd or a noble gas.", "properties": {"work of separation": {"bar": "missed, with an error in a change of 1.18 J/m², against a bar of 0.45 and 1.44 for predicting no change", "least_change_taken_as_resolved": "1.45 J/m²"}, "contact potential": {"bar": "missed, with an error in a change of 0.41 eV, against a bar of 0.30 and 0.82 for predicting no change", "least_change_taken_as_resolved": "0.45 eV"}}}, "warnings": ["The 4f electrons of Pr are held in the core, as for a trivalent atom, by pslibrary's PAW files with an added f projector that was set by agreement with VASP.", "Nothing tests how far the two crystals would react in time, or whether this interface could be grown. Other faces, endings or oxygen contents can give very different values."], "substrate": {"formula": "PrHg", "space_group": "Pm-3m", "lattice_lengths_A": [3.825, 3.825, 3.825], "face": "(110)", "cells_in_the_ending": 1, "outer_planes_before_relaxing": "PrHg, PrHg at 2.7 Å", "on_the_relaxed_bare_face": "each element's outermost atom lies at a depth of 0.0 Å for Pr and 0.1 Å for Hg", "bare_work_function_eV": 3.36}, "film": {"formula": "Nb5B6", "space_group": "Cmmm", "lattice_lengths_A": [3.152, 22.757, 3.299], "face": "(010)", "cells_in_the_ending": 1, "outer_planes_before_relaxing": "Nb, B at 0.7 Å, B at 1.8 Å, Nb at 2.5 Å", "on_the_relaxed_bare_face": "each element's outermost atom lies at a depth of 0.0 Å for Nb and 0.7 Å for B", "note": "The lattice lengths are the unstrained crystal's, and the bare levels the strained film's.", "bare_work_function_eV": 4.08}, "fit": "6 cells of Nb₅B₆(010) on 3 of PrHg(110), with [001] along [1-11], in 62.1 Å² and 162 atoms; the film is strained by +0.4% and −0.9% in the plane and +0.2% along its normal", "values": {"work_of_separation_J_per_m2": 3.14, "shortest_distance_across_A": 2.85, "contact_potential_eV": 0.72}, "standard_errors": {"work_of_separation_J_per_m2": 0.01, "contact_potential_eV": 0.01}, "definitions": {"work_of_separation_J_per_m2": "The energy to part the interface into two relaxed slabs, with the film still strained.", "shortest_distance_across_A": "The shortest distance between an atom of the substrate and one of the film.", "contact_potential_eV": "The film's work function less the substrate's, on the bare faces that join.", "standard_errors": "Rough allowances for tied endings, a field in a slab, charge in r²SCAN's bands or a semimetal's gap on the k-mesh. They aren't statistical, and leave out the method's own error."}, "search": ["the learned potential PET-MAD, with D3's dispersion, relaxed 32 placings of 2 pairs of endings, and has a work of separation of 3.14 J/m² for this one", "PrHg ends, before relaxing and in one cell of its face, in PrHg, PrHg at 2.7 Å", "Nb₅B₆ ends, before relaxing and in one cell of its face, in Nb, B at 0.7 Å, B at 1.8 Å, Nb at 2.5 Å", "the potential has no spin, and was given La in place of Pr"], "other_endings": ["in the same DFT with Nb₅B₆ ending in Nb, B at 0.7 Å, B at 1.7 Å, Nb at 2.6 Å, which ranks 0.01 J/m² behind: contact potential +0.70 eV and work of separation 3.12 J/m², with a bare work function of 4.06 eV for Nb₅B₆ and B–Hg nearest across (its joined cell's furthest atom, of Hg, moved 1.03 Å)", "another pair of endings ties with the first, in this ranking or in the potential's alone, so its values could have come first"], "bonding": "shortest distance across 2.85 Å (B–Hg, the film's atom first); contacts within 1.17 times their covalent radii and 0.7 Å of both atoms' shortest: Nb–Hg 19.3 per nm² at 2.94–3.17 Å, B–Pr 4.8 per nm² at 3.17–3.18 Å, Nb–Pr 19.3 per nm² at 3.20–3.48 Å", "structure": {"cell_A": [[3.825, 5.41, 0.0], [-7.65, 5.41, 0.0], [0.0, 0.0, 48.0]], "symbols": "Pr Hg Pr Hg Pr Hg Pr Hg Pr Hg Pr Hg Pr Hg Pr Hg Pr Hg Pr Hg Pr Hg Pr Hg Pr Hg Pr Hg Pr Hg Nb B B Nb B B Nb Nb B B Nb Nb B B Nb B B Nb Nb B B Nb Nb B B Nb B B Nb Nb B B Nb Nb B B Nb B B Nb Nb B B Nb Nb B B Nb B B Nb Nb B B Nb Nb B B Nb B B Nb Nb B B Nb Nb B B Nb B B Nb Nb B B Nb Nb B B Nb B B Nb Nb B B Nb Nb B B Nb B B Nb Nb B B Nb Nb B B Nb B B Nb Nb B B Nb Nb B B Nb B B Nb Nb B B Nb Nb B B Nb B B Nb Nb B B Nb", "substrate_atoms": 30, "positions_from_the_learned_potential_A": [[-3.83, 5.39, 6.79], [-1.92, 8.1, 6.98], [-3.82, 8.11, 9.71], [-1.9, 5.41, 9.47], [-3.83, 5.41, 12.42], [-1.91, 8.11, 12.42], [-3.92, 8.15, 15.3], [-2.08, 5.4, 15.12], [-4.27, 4.9, 17.86], [-2.41, 7.65, 18.13], [-3.83, 10.8, 6.79], [-5.74, 8.1, 6.98], [0.0, 2.7, 9.71], [-5.73, 5.41, 9.47], [0.0, 0.0, 12.42], [1.91, 2.7, 12.42], [-0.0, 2.9, 15.39], [-5.77, 5.44, 14.98], [0.38, 0.63, 17.85], [2.33, 3.31, 18.15], [-0.0, 5.39, 6.79], [-1.92, 2.69, 6.98], [0.0, 8.11, 9.71], [1.92, 5.41, 9.47], [0.0, 5.41, 12.42], [-1.91, 2.7, 12.42], [-0.13, 8.02, 15.39], [2.01, 5.52, 15.1], [-0.04, 5.47, 17.86], [-1.95, 2.76, 18.26], [0.59, 0.96, 41.21], [-4.83, 6.82, 40.5], [1.54, 2.32, 39.56], [-5.79, 5.47, 38.66], [1.54, 2.32, 37.76], [0.27, 3.22, 36.81], [0.59, 0.96, 36.07], [-4.83, 6.82, 34.25], [0.59, 0.96, 33.49], [-0.68, 1.87, 32.46], [1.55, 2.32, 31.71], [-5.78, 5.47, 29.88], [1.55, 2.32, 29.14], [-4.83, 6.82, 28.18], [0.59, 0.96, 27.28], [0.27, 3.22, 26.37], [1.55, 2.32, 25.41], [-5.78, 5.47, 24.69], [1.54, 2.3, 22.84], [-5.78, 5.47, 22.06], [0.59, 0.96, 21.07], [-4.81, 6.84, 20.33], [2.5, 3.67, 41.21], [-2.92, 9.53, 40.5], [3.46, 5.02, 39.56], [-3.87, 8.18, 38.66], [3.46, 5.02, 37.76], [2.18, 5.92, 36.81], [2.5, 3.67, 36.07], [-2.91, 9.53, 34.25], [2.5, 3.67, 33.49], [1.23, 4.57, 32.46], [3.46, 5.02, 31.71], [-3.87, 8.18, 29.88], [3.46, 5.02, 29.14], [-2.91, 9.53, 28.18], [2.5, 3.67, 27.28], [2.19, 5.92, 26.37], [3.46, 5.02, 25.41], [-3.87, 8.18, 24.69], [3.46, 5.03, 22.85], [-3.87, 8.17, 22.11], [2.5, 3.66, 21.17], [-2.93, 9.51, 20.33], [-1.96, 2.77, 41.21], [0.27, 3.22, 40.5], [-1.01, 4.12, 39.56], [-0.68, 1.87, 38.66], [-1.01, 4.12, 37.76], [-2.28, 5.02, 36.81], [-1.96, 2.77, 36.07], [0.27, 3.22, 34.25], [-1.96, 2.77, 33.49], [-3.23, 3.67, 32.46], [-1.0, 4.12, 31.71], [-0.68, 1.87, 29.88], [-1.0, 4.12, 29.14], [0.27, 3.22, 28.18], [-1.96, 2.77, 27.28], [-2.28, 5.02, 26.37], [-1.0, 4.12, 25.41], [-0.68, 1.87, 24.68], [-1.0, 4.12, 22.84], [-0.68, 1.86, 22.06], [-1.96, 2.76, 21.14], [0.27, 3.21, 20.31], [-0.05, 5.47, 41.21], [2.18, 5.92, 40.5], [0.91, 6.82, 39.56], [1.23, 4.57, 38.66], [0.91, 6.82, 37.76], [-0.37, 7.73, 36.81], [-0.05, 5.47, 36.07], [2.19, 5.92, 34.25], [-0.05, 5.47, 33.49], [-1.32, 6.37, 32.46], [0.91, 6.82, 31.71], [1.23, 4.57, 29.88], [0.91, 6.82, 29.14], [2.19, 5.92, 28.18], [-0.05, 5.47, 27.28], [-0.36, 7.73, 26.37], [0.91, 6.82, 25.41], [1.23, 4.57, 24.69], [0.91, 6.82, 22.84], [1.22, 4.56, 22.08], [-0.05, 5.47, 21.06], [2.19, 5.89, 20.32], [-4.51, 4.57, 41.21], [-2.28, 5.02, 40.5], [-3.56, 5.92, 39.56], [-3.24, 3.67, 38.66], [-3.56, 5.92, 37.76], [-4.83, 6.82, 36.81], [-4.51, 4.57, 36.07], [-2.28, 5.02, 34.25], [-4.51, 4.57, 33.49], [-5.78, 5.47, 32.46], [-3.55, 5.92, 31.71], [-3.23, 3.67, 29.88], [-3.55, 5.92, 29.14], [-2.28, 5.02, 28.18], [-4.51, 4.57, 27.28], [-4.83, 6.82, 26.37], [-3.55, 5.92, 25.41], [-3.23, 3.67, 24.68], [-3.56, 5.91, 22.85], [-3.23, 3.67, 22.06], [-4.51, 4.57, 21.07], [-2.28, 5.05, 20.32], [-2.6, 7.27, 41.21], [-0.37, 7.72, 40.5], [-1.64, 8.63, 39.56], [-1.32, 6.37, 38.66], [-1.64, 8.63, 37.76], [-2.92, 9.53, 36.81], [-2.6, 7.28, 36.07], [-0.36, 7.73, 34.25], [-2.6, 7.28, 33.49], [-3.87, 8.18, 32.46], [-1.64, 8.63, 31.71], [-1.32, 6.37, 29.88], [-1.64, 8.63, 29.14], [-0.36, 7.73, 28.18], [-2.6, 7.28, 27.28], [-2.91, 9.53, 26.37], [-1.64, 8.63, 25.41], [-1.32, 6.37, 24.69], [-1.63, 8.63, 22.84], [-1.31, 6.38, 22.08], [-2.59, 7.28, 21.16], [-0.36, 7.73, 20.31]], "relaxed_positions_A": [[-3.83, 5.39, 6.79], [-1.92, 8.1, 6.98], [-3.82, 8.11, 9.71], [-1.9, 5.41, 9.47], [-3.83, 5.41, 12.42], [-1.91, 8.11, 12.42], [-3.83, 8.16, 15.36], [-2.09, 5.42, 15.13], [-4.34, 4.7, 17.74], [-2.5, 7.42, 18.13], [-3.83, 10.8, 6.79], [-5.74, 8.1, 6.98], [0.0, 2.7, 9.71], [-5.73, 5.41, 9.47], [0.0, 0.0, 12.42], [1.91, 2.7, 12.42], [0.01, 2.88, 15.18], [-5.75, 5.46, 14.92], [0.44, 0.79, 17.74], [2.43, 3.49, 18.11], [-0.0, 5.39, 6.79], [-1.92, 2.69, 6.98], [0.0, 8.11, 9.71], [1.92, 5.41, 9.47], [0.0, 5.41, 12.42], [-1.91, 2.7, 12.42], [-0.04, 8.01, 15.18], [2.06, 5.47, 15.12], [-0.03, 5.45, 17.72], [-1.95, 2.75, 18.16], [0.6, 0.95, 41.08], [-4.82, 6.81, 40.37], [1.56, 2.31, 39.43], [-5.77, 5.46, 38.53], [1.56, 2.31, 37.63], [0.28, 3.21, 36.68], [0.6, 0.95, 35.94], [-4.82, 6.81, 34.12], [0.6, 0.95, 33.36], [-0.67, 1.86, 32.33], [1.56, 2.31, 31.58], [-5.77, 5.46, 29.75], [1.56, 2.31, 29.01], [-4.82, 6.81, 28.05], [0.6, 0.95, 27.15], [0.28, 3.21, 26.24], [1.56, 2.31, 25.28], [-5.77, 5.46, 24.55], [1.55, 2.29, 22.71], [-5.77, 5.46, 21.88], [0.61, 0.95, 20.91], [-4.79, 6.83, 20.16], [2.51, 3.66, 41.08], [-2.91, 9.52, 40.37], [3.47, 5.01, 39.43], [-3.86, 8.17, 38.53], [3.47, 5.01, 37.63], [2.19, 5.91, 36.68], [2.51, 3.66, 35.94], [-2.9, 9.52, 34.12], [2.51, 3.66, 33.36], [1.24, 4.56, 32.33], [3.47, 5.01, 31.58], [-3.86, 8.17, 29.75], [3.47, 5.01, 29.01], [-2.9, 9.52, 28.05], [2.52, 3.66, 27.15], [2.2, 5.91, 26.24], [3.47, 5.01, 25.28], [-3.86, 8.17, 24.56], [3.48, 5.02, 22.71], [-3.86, 8.17, 21.94], [2.51, 3.65, 21.02], [-2.93, 9.5, 20.16], [-1.95, 2.76, 41.08], [0.28, 3.21, 40.37], [-0.99, 4.11, 39.43], [-0.67, 1.86, 38.53], [-0.99, 4.11, 37.63], [-2.27, 5.01, 36.68], [-1.95, 2.76, 35.94], [0.28, 3.21, 34.12], [-1.95, 2.76, 33.36], [-3.22, 3.66, 32.33], [-0.99, 4.11, 31.58], [-0.67, 1.86, 29.75], [-0.99, 4.11, 29.01], [0.28, 3.21, 28.05], [-1.95, 2.76, 27.15], [-2.27, 5.01, 26.24], [-0.99, 4.11, 25.28], [-0.67, 1.86, 24.55], [-0.98, 4.12, 22.7], [-0.67, 1.85, 21.9], [-1.95, 2.76, 21.01], [0.28, 3.2, 20.15], [-0.04, 5.46, 41.08], [2.19, 5.91, 40.37], [0.92, 6.81, 39.43], [1.24, 4.56, 38.53], [0.92, 6.81, 37.63], [-0.36, 7.72, 36.68], [-0.04, 5.46, 35.94], [2.2, 5.91, 34.12], [-0.04, 5.46, 33.36], [-1.31, 6.36, 32.33], [0.92, 6.81, 31.58], [1.24, 4.56, 29.75], [0.92, 6.81, 29.01], [2.2, 5.91, 28.05], [-0.03, 5.46, 27.15], [-0.35, 7.72, 26.24], [0.92, 6.81, 25.28], [1.24, 4.56, 24.55], [0.92, 6.8, 22.7], [1.23, 4.56, 21.91], [-0.03, 5.46, 20.91], [2.2, 5.89, 20.17], [-4.5, 4.56, 41.08], [-2.27, 5.01, 40.37], [-3.54, 5.91, 39.43], [-3.22, 3.66, 38.53], [-3.54, 5.91, 37.63], [-4.82, 6.81, 36.68], [-4.5, 4.56, 35.94], [-2.27, 5.01, 34.12], [-4.5, 4.56, 33.36], [-5.77, 5.46, 32.33], [-3.54, 5.91, 31.58], [-3.22, 3.66, 29.75], [-3.54, 5.91, 29.01], [-2.27, 5.01, 28.05], [-4.5, 4.56, 27.15], [-4.82, 6.81, 26.24], [-3.54, 5.91, 25.28], [-3.22, 3.66, 24.55], [-3.55, 5.9, 22.71], [-3.23, 3.66, 21.9], [-4.5, 4.56, 20.91], [-2.27, 5.03, 20.17], [-2.59, 7.26, 41.08], [-0.36, 7.71, 40.37], [-1.63, 8.62, 39.43], [-1.31, 6.36, 38.53], [-1.63, 8.62, 37.63], [-2.91, 9.52, 36.68], [-2.59, 7.26, 35.94], [-0.35, 7.72, 34.12], [-2.59, 7.27, 33.36], [-3.86, 8.17, 32.33], [-1.63, 8.62, 31.58], [-1.31, 6.36, 29.75], [-1.63, 8.62, 29.01], [-0.35, 7.72, 28.05], [-2.58, 7.27, 27.15], [-2.9, 9.52, 26.24], [-1.63, 8.62, 25.28], [-1.31, 6.36, 24.55], [-1.62, 8.63, 22.71], [-1.3, 6.37, 21.91], [-2.58, 7.27, 21.02], [-0.34, 7.72, 20.15]], "largest_force_eV_per_A": 0.073}, "run_times": ["structure search with the learned potential PET-MAD and D3 (162 atoms): 244 s on 16 vCPUs (AMD EPYC).", "r²SCAN+rVV10 relaxation of a slab in our DFT code, 5 runs (30 to 162 atoms): 61 to 1,159 s each on 16 vCPUs (AMD EPYC, Intel Xeon).", "r²SCAN+rVV10 single point of a slab in our DFT code, 2 runs (162 atoms): 205 to 291 s each on 60 vCPUs (AMD EPYC, Intel Xeon).", "r²SCAN+rVV10 single point of a slab in our DFT code, 3 runs (30 to 132 atoms): 57 to 256 s each on 16 vCPUs (AMD EPYC)."]}